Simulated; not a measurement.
{"series": "H at the O vacancy of amorphous GeO₂ in a stack of GeO₂ on Ge(001), by its depth at interface 1, Ge(001) under GeO₂", "what_changes": "its depth, and with it the local bonds and strain, which differ from site to site", "about": "These values are gathered from the members' own records, and the series may have further members that aren't given here. A pair of members is compared in the methods that have both. The methods disagree on it if two put it in opposite orders, each by more than any stated margin, and it's otherwise too close to tell if one is within that margin. Signs are counted likewise. A percentage is null where the mean size is within the margin. Agreement between methods doesn't show that they're right.", "quantities": [{"quantity": "the binding energy against the free atoms or radicals, in eV, with the Fermi level at mid-gap in Ge", "methods_and_checks": ["Plane-wave PAW DFT, with waves that fade out about a cutoff of 510 eV and end at 561, the one k-point (¼, ¼, ¼) and 0.01 eV of Gaussian smearing. The meta-GGA r²SCAN and the screened hybrid HSE06 each relaxed all the atoms, at a fixed lattice. The learned potential PET-MAD proposed the forms. Each defect is in its lowest held charge, and a group such as OH is whole unless a note says otherwise. A layer's band edges are calculated apart, in the same functional on a k-mesh, and lined up by the potential at its inner atoms. They are the bulk material's, and lack a thin layer's confinement, though a monolayer's are those of the lone sheet. A crystal's have r²SCAN's shift from spin–orbit coupling, which nothing else has, and a glass's lie in the tails of its bands. Against 10 measured activation energies of H₂'s reaction with dangling bonds and of the H's loss, with zero-point terms, HSE06 was 0.35 eV off on average (16% of their size). That missed our marks, but beat predicting no change between like cases. The others' mean misses were: HISS 0.36 eV (17%), r²SCAN 0.39 eV (18%). At the Si and Ge of a channel, its barriers counted from H₂ in the gas were on average 0.33 eV too low (21%), and its energies to free an H atom 0.48 eV too high (18%). Some of the measured barriers count from H₂ dissolved in the oxide, which could move that first error by 0.1 eV (6%) either way. Those are all in Si, SiGe, SiC or SiO₂, and no other material's, passivant's or step's energy was checked. r²SCAN's anharmonic X–H stretches were on average 2.6% from 12 measured ones, some of them on free surfaces. That failed our check, as it did no better between like cases than predicting no change. Against 10 measured levels of dangling bonds at Si and SiC under SiO₂, HSE06 was 0.58 eV off on average (28% of the gap). That failed our check, as it did no better between like cases than predicting no change. On Si its +1/0 levels were on average 0.31 eV too low (28%), and its 0/−1 levels 0.13 eV too high (12%). On SiC those of a C adatom over a second-layer C, which may not be the measured centre, were 2.01 eV too high (62%). Against 46 measured levels of main-group defects in bulk crystals, placed in the middle of such stacks' channels, HSE06 gave a value for 43, and was 0.13 eV off on average (7% of the gap). That missed our marks, but beat predicting no change between like cases. Against 24 measured levels of transition metals placed likewise, HSE06 was 0.18 eV off on average (13% of the gap). That passed our check. Against 9 measured levels in insulators, which are less surely assigned, HSE06 gave a value for 7, and was 0.54 eV off on average (8% of the insulator's calculated gap), mostly too low. That missed our marks, but beat predicting no change between like cases. Against 36 measured valence offsets at insulators, HSE06 was 0.73 eV off on average (36% of their size), mostly too low. That missed our marks, but beat predicting no change between like cases. HSE06's isotropic hyperfine couplings were a median of 22% from 9 measured ones. That missed our marks, but beat predicting no change between like cases. For GeO₂ on Ge(001), the HSE06 barrier for holes from Ge into amorphous GeO₂, as a mean over its interfaces, is 0.64 eV (16%) under the median of 3 laboratories' measurements, which span 0.9 eV. "], "members": [{"member": "at a depth of 0.4 Å (O181, which was bonded to two Ge)", "note": "At mid-gap HSE06 has the charge 0 when bare, and −1 with the passivant. In HSE06's charge +3 the passivant has left the vacancy's neighbours, and bonds only to O150. That charge's energies and levels are those of the open vacancy with the passivant beside it. In HSE06's charge +2 the passivant has left the vacancy's neighbours, and bonds only to O150. That charge's energies and levels are those of the open vacancy with the passivant beside it. In HSE06's charge 0 the passivant has left the vacancy's neighbours, and bonds only to O183. That charge's energies and levels are those of the open vacancy with the passivant beside it. In HSE06's charge −1 the passivant has left the vacancy's neighbours, and bonds only to O183. That charge's energies and levels are those of the open vacancy with the passivant beside it.", "HSE06": 2.34, "HISS": 2.42, "r²SCAN": 2.45}, {"member": "at a depth of 1.5 Å (O134, which was bonded to two Ge)", "note": "At mid-gap HSE06 has the charge 0 when bare, and +1 with the passivant. In HSE06's charge +1 the passivant has left the vacancy's neighbours, and bonds only to O135. That charge's energies and levels are those of the open vacancy with the passivant beside it. In HSE06's charge 0 the passivant has left the defect's own atoms, and bonds to Ge93. In HSE06's charge −1 the passivant has left the defect's own atoms, and bonds to Ge93. With the passivant: In HSE06 these atoms have left their sites in the clean stack, by up to 1.6 Å: in charge 0 and −1, Ge97 and O145. The energies and levels of such a charge include that rearrangement.", "HSE06": 2.11, "HISS": 2.08, "r²SCAN": 2.15}, {"member": "at a depth of 1.9 Å (O141, which was bonded to two Ge)", "note": "At mid-gap HSE06 has the charge 0 when bare, and +1 with the passivant. In HSE06's charge +1 the passivant has left the vacancy's neighbours, and bonds only to O134. That charge's energies and levels are those of the open vacancy with the passivant beside it. In HSE06's charge 0 the passivant has left the vacancy's neighbours, and bonds only to O147. That charge's energies and levels are those of the open vacancy with the passivant beside it. In HSE06's charge −1 the passivant has left the vacancy's neighbours, and bonds only to O147. That charge's energies and levels are those of the open vacancy with the passivant beside it. With the passivant: In HSE06 these atoms have left their sites in the clean stack, by up to 1.8 Å: in charge 0 and −1, Ge126. The energies and levels of such a charge include that rearrangement. With the passivant: In HSE06's charge 0 and −1 one of the stack's own H atoms has left its bond (Ge91–H99), which makes another defect. Its energy and levels include that reaction.", "HSE06": 1.96, "HISS": 1.92, "r²SCAN": 2.01}, {"member": "at a depth of 4.8 Å (O186, which was bonded to two Ge)", "note": "At mid-gap HSE06 has the charge 0 when bare, and +1 with the passivant. In HSE06's charge 0 the passivant has left the vacancy's neighbours, and bonds only to O136. That charge's energies and levels are those of the open vacancy with the passivant beside it. In HSE06's charge −1 the passivant has left the vacancy's neighbours, and bonds only to O136. That charge's energies and levels are those of the open vacancy with the passivant beside it.", "HSE06": 2.79, "HISS": 2.99, "r²SCAN": 2.77}], "agreement": {"margin": 0.05, "all methods": {"on_each_member's_sign": {"agree": 4, "disagree": 0}, "on_each_pair's_order": {"agree": 6, "disagree": 0}}, "HISS against HSE06": {"on_each_member's_sign": {"agree": 4, "disagree": 0}, "on_each_pair's_order": {"agree": 6, "disagree": 0}, "mean_difference": 0.0525, "mean_absolute_difference_as_percent_of_the_mean_size": 3.8, "mean_absolute_difference_in_changes_between_members_as_percent_of_their_mean_size": 30.5}, "r²SCAN against HSE06": {"on_each_member's_sign": {"agree": 4, "disagree": 0}, "on_each_pair's_order": {"agree": 6, "disagree": 0}, "mean_difference": 0.045, "mean_absolute_difference_as_percent_of_the_mean_size": 2.4, "mean_absolute_difference_in_changes_between_members_as_percent_of_their_mean_size": 14.7}}}, {"quantity": "the energy that passivation takes up, in eV, with atoms exchanged with their elements and the Fermi level at mid-gap in Ge", "methods_and_checks": ["Plane-wave PAW DFT, with waves that fade out about a cutoff of 510 eV and end at 561, the one k-point (¼, ¼, ¼) and 0.01 eV of Gaussian smearing. The meta-GGA r²SCAN and the screened hybrid HSE06 each relaxed all the atoms, at a fixed lattice. The learned potential PET-MAD proposed the forms. Each defect is in its lowest held charge, and a group such as OH is whole unless a note says otherwise. A layer's band edges are calculated apart, in the same functional on a k-mesh, and lined up by the potential at its inner atoms. They are the bulk material's, and lack a thin layer's confinement, though a monolayer's are those of the lone sheet. A crystal's have r²SCAN's shift from spin–orbit coupling, which nothing else has, and a glass's lie in the tails of its bands. Against 10 measured activation energies of H₂'s reaction with dangling bonds and of the H's loss, with zero-point terms, HSE06 was 0.35 eV off on average (16% of their size). That missed our marks, but beat predicting no change between like cases. The others' mean misses were: HISS 0.36 eV (17%), r²SCAN 0.39 eV (18%). At the Si and Ge of a channel, its barriers counted from H₂ in the gas were on average 0.33 eV too low (21%), and its energies to free an H atom 0.48 eV too high (18%). Some of the measured barriers count from H₂ dissolved in the oxide, which could move that first error by 0.1 eV (6%) either way. Those are all in Si, SiGe, SiC or SiO₂, and no other material's, passivant's or step's energy was checked. r²SCAN's anharmonic X–H stretches were on average 2.6% from 12 measured ones, some of them on free surfaces. That failed our check, as it did no better between like cases than predicting no change. Against 10 measured levels of dangling bonds at Si and SiC under SiO₂, HSE06 was 0.58 eV off on average (28% of the gap). That failed our check, as it did no better between like cases than predicting no change. On Si its +1/0 levels were on average 0.31 eV too low (28%), and its 0/−1 levels 0.13 eV too high (12%). On SiC those of a C adatom over a second-layer C, which may not be the measured centre, were 2.01 eV too high (62%). Against 46 measured levels of main-group defects in bulk crystals, placed in the middle of such stacks' channels, HSE06 gave a value for 43, and was 0.13 eV off on average (7% of the gap). That missed our marks, but beat predicting no change between like cases. Against 24 measured levels of transition metals placed likewise, HSE06 was 0.18 eV off on average (13% of the gap). That passed our check. Against 9 measured levels in insulators, which are less surely assigned, HSE06 gave a value for 7, and was 0.54 eV off on average (8% of the insulator's calculated gap), mostly too low. That missed our marks, but beat predicting no change between like cases. Against 36 measured valence offsets at insulators, HSE06 was 0.73 eV off on average (36% of their size), mostly too low. That missed our marks, but beat predicting no change between like cases. HSE06's isotropic hyperfine couplings were a median of 22% from 9 measured ones. That missed our marks, but beat predicting no change between like cases. For GeO₂ on Ge(001), the HSE06 barrier for holes from Ge into amorphous GeO₂, as a mean over its interfaces, is 0.64 eV (16%) under the median of 3 laboratories' measurements, which span 0.9 eV. "], "members": [{"member": "at a depth of 0.4 Å (O181, which was bonded to two Ge)", "note": "At mid-gap HSE06 has the charge 0 when bare, and −1 with the passivant. In HSE06's charge +3 the passivant has left the vacancy's neighbours, and bonds only to O150. That charge's energies and levels are those of the open vacancy with the passivant beside it. In HSE06's charge +2 the passivant has left the vacancy's neighbours, and bonds only to O150. That charge's energies and levels are those of the open vacancy with the passivant beside it. In HSE06's charge 0 the passivant has left the vacancy's neighbours, and bonds only to O183. That charge's energies and levels are those of the open vacancy with the passivant beside it. In HSE06's charge −1 the passivant has left the vacancy's neighbours, and bonds only to O183. That charge's energies and levels are those of the open vacancy with the passivant beside it.", "HSE06": -0.08, "HISS": -0.16, "r²SCAN": -0.11}, {"member": "at a depth of 1.5 Å (O134, which was bonded to two Ge)", "note": "At mid-gap HSE06 has the charge 0 when bare, and +1 with the passivant. In HSE06's charge +1 the passivant has left the vacancy's neighbours, and bonds only to O135. That charge's energies and levels are those of the open vacancy with the passivant beside it. In HSE06's charge 0 the passivant has left the defect's own atoms, and bonds to Ge93. In HSE06's charge −1 the passivant has left the defect's own atoms, and bonds to Ge93. With the passivant: In HSE06 these atoms have left their sites in the clean stack, by up to 1.6 Å: in charge 0 and −1, Ge97 and O145. The energies and levels of such a charge include that rearrangement.", "HSE06": 0.15, "HISS": 0.18, "r²SCAN": 0.18}, {"member": "at a depth of 1.9 Å (O141, which was bonded to two Ge)", "note": "At mid-gap HSE06 has the charge 0 when bare, and +1 with the passivant. In HSE06's charge +1 the passivant has left the vacancy's neighbours, and bonds only to O134. That charge's energies and levels are those of the open vacancy with the passivant beside it. In HSE06's charge 0 the passivant has left the vacancy's neighbours, and bonds only to O147. That charge's energies and levels are those of the open vacancy with the passivant beside it. In HSE06's charge −1 the passivant has left the vacancy's neighbours, and bonds only to O147. That charge's energies and levels are those of the open vacancy with the passivant beside it. With the passivant: In HSE06 these atoms have left their sites in the clean stack, by up to 1.8 Å: in charge 0 and −1, Ge126. The energies and levels of such a charge include that rearrangement. With the passivant: In HSE06's charge 0 and −1 one of the stack's own H atoms has left its bond (Ge91–H99), which makes another defect. Its energy and levels include that reaction.", "HISS": 0.34, "r²SCAN": 0.32}, {"member": "at a depth of 4.8 Å (O186, which was bonded to two Ge)", "note": "At mid-gap HSE06 has the charge 0 when bare, and +1 with the passivant. In HSE06's charge 0 the passivant has left the vacancy's neighbours, and bonds only to O136. That charge's energies and levels are those of the open vacancy with the passivant beside it. In HSE06's charge −1 the passivant has left the vacancy's neighbours, and bonds only to O136. That charge's energies and levels are those of the open vacancy with the passivant beside it.", "HSE06": -0.53, "HISS": -0.73, "r²SCAN": -0.44}]}, {"quantity": "the level +1/0 with the passivant, in eV over the valence edge of Ge", "methods_and_checks": ["Plane-wave PAW DFT, with waves that fade out about a cutoff of 510 eV and end at 561, the one k-point (¼, ¼, ¼) and 0.01 eV of Gaussian smearing. The meta-GGA r²SCAN and the screened hybrid HSE06 each relaxed all the atoms, at a fixed lattice. The learned potential PET-MAD proposed the forms. Each defect is in its lowest held charge, and a group such as OH is whole unless a note says otherwise. A layer's band edges are calculated apart, in the same functional on a k-mesh, and lined up by the potential at its inner atoms. They are the bulk material's, and lack a thin layer's confinement, though a monolayer's are those of the lone sheet. A crystal's have r²SCAN's shift from spin–orbit coupling, which nothing else has, and a glass's lie in the tails of its bands. Against 10 measured activation energies of H₂'s reaction with dangling bonds and of the H's loss, with zero-point terms, HSE06 was 0.35 eV off on average (16% of their size). That missed our marks, but beat predicting no change between like cases. The others' mean misses were: HISS 0.36 eV (17%), r²SCAN 0.39 eV (18%). At the Si and Ge of a channel, its barriers counted from H₂ in the gas were on average 0.33 eV too low (21%), and its energies to free an H atom 0.48 eV too high (18%). Some of the measured barriers count from H₂ dissolved in the oxide, which could move that first error by 0.1 eV (6%) either way. Those are all in Si, SiGe, SiC or SiO₂, and no other material's, passivant's or step's energy was checked. r²SCAN's anharmonic X–H stretches were on average 2.6% from 12 measured ones, some of them on free surfaces. That failed our check, as it did no better between like cases than predicting no change. Against 10 measured levels of dangling bonds at Si and SiC under SiO₂, HSE06 was 0.58 eV off on average (28% of the gap). That failed our check, as it did no better between like cases than predicting no change. On Si its +1/0 levels were on average 0.31 eV too low (28%), and its 0/−1 levels 0.13 eV too high (12%). On SiC those of a C adatom over a second-layer C, which may not be the measured centre, were 2.01 eV too high (62%). Against 46 measured levels of main-group defects in bulk crystals, placed in the middle of such stacks' channels, HSE06 gave a value for 43, and was 0.13 eV off on average (7% of the gap). That missed our marks, but beat predicting no change between like cases. Against 24 measured levels of transition metals placed likewise, HSE06 was 0.18 eV off on average (13% of the gap). That passed our check. Against 9 measured levels in insulators, which are less surely assigned, HSE06 gave a value for 7, and was 0.54 eV off on average (8% of the insulator's calculated gap), mostly too low. That missed our marks, but beat predicting no change between like cases. Against 36 measured valence offsets at insulators, HSE06 was 0.73 eV off on average (36% of their size), mostly too low. That missed our marks, but beat predicting no change between like cases. HSE06's isotropic hyperfine couplings were a median of 22% from 9 measured ones. That missed our marks, but beat predicting no change between like cases. For GeO₂ on Ge(001), the HSE06 barrier for holes from Ge into amorphous GeO₂, as a mean over its interfaces, is 0.64 eV (16%) under the median of 3 laboratories' measurements, which span 0.9 eV. "], "members": [{"member": "at a depth of 0.4 Å (O181, which was bonded to two Ge)", "note": "In HSE06 these two charges are never the lowest together. In HSE06's charge +3 the passivant has left the vacancy's neighbours, and bonds only to O150. That charge's energies and levels are those of the open vacancy with the passivant beside it. In HSE06's charge +2 the passivant has left the vacancy's neighbours, and bonds only to O150. That charge's energies and levels are those of the open vacancy with the passivant beside it. In HSE06's charge 0 the passivant has left the vacancy's neighbours, and bonds only to O183. That charge's energies and levels are those of the open vacancy with the passivant beside it. In HSE06's charge −1 the passivant has left the vacancy's neighbours, and bonds only to O183. That charge's energies and levels are those of the open vacancy with the passivant beside it.", "HSE06": 0.41, "HISS": 0.78, "TASK": 0.95, "r²SCAN": 0.12}, {"member": "at a depth of 1.5 Å (O134, which was bonded to two Ge)", "note": "In HSE06 these two charges are never the lowest together. In HSE06's charge +1 the passivant has left the vacancy's neighbours, and bonds only to O135. That charge's energies and levels are those of the open vacancy with the passivant beside it. In HSE06's charge 0 the passivant has left the defect's own atoms, and bonds to Ge93. In HSE06's charge −1 the passivant has left the defect's own atoms, and bonds to Ge93. With the passivant: In HSE06 these atoms have left their sites in the clean stack, by up to 1.6 Å: in charge 0 and −1, Ge97 and O145. The energies and levels of such a charge include that rearrangement."}, {"member": "at a depth of 1.9 Å (O141, which was bonded to two Ge)", "note": "In HSE06 these two charges are never the lowest together. In HSE06's charge +1 the passivant has left the vacancy's neighbours, and bonds only to O134. That charge's energies and levels are those of the open vacancy with the passivant beside it. In HSE06's charge 0 the passivant has left the vacancy's neighbours, and bonds only to O147. That charge's energies and levels are those of the open vacancy with the passivant beside it. In HSE06's charge −1 the passivant has left the vacancy's neighbours, and bonds only to O147. That charge's energies and levels are those of the open vacancy with the passivant beside it. With the passivant: In HSE06 these atoms have left their sites in the clean stack, by up to 1.8 Å: in charge 0 and −1, Ge126. The energies and levels of such a charge include that rearrangement. With the passivant: In HSE06's charge 0 and −1 one of the stack's own H atoms has left its bond (Ge91–H99), which makes another defect. Its energy and levels include that reaction.", "HSE06": 0.52, "HISS": 0.57, "TASK": -0.1, "r²SCAN": 0.22}, {"member": "at a depth of 4.8 Å (O186, which was bonded to two Ge)", "note": "In HSE06 these two charges are never the lowest together. In HSE06's charge 0 the passivant has left the vacancy's neighbours, and bonds only to O136. That charge's energies and levels are those of the open vacancy with the passivant beside it. In HSE06's charge −1 the passivant has left the vacancy's neighbours, and bonds only to O136. That charge's energies and levels are those of the open vacancy with the passivant beside it.", "HSE06": 0.66, "HISS": 0.99, "TASK": 0.76, "r²SCAN": 0.39}]}, {"quantity": "the level +1/−1 with the passivant, in eV over the valence edge of Ge", "methods_and_checks": ["Plane-wave PAW DFT, with waves that fade out about a cutoff of 510 eV and end at 561, the one k-point (¼, ¼, ¼) and 0.01 eV of Gaussian smearing. The meta-GGA r²SCAN and the screened hybrid HSE06 each relaxed all the atoms, at a fixed lattice. The learned potential PET-MAD proposed the forms. Each defect is in its lowest held charge, and a group such as OH is whole unless a note says otherwise. A layer's band edges are calculated apart, in the same functional on a k-mesh, and lined up by the potential at its inner atoms. They are the bulk material's, and lack a thin layer's confinement, though a monolayer's are those of the lone sheet. A crystal's have r²SCAN's shift from spin–orbit coupling, which nothing else has, and a glass's lie in the tails of its bands. Against 10 measured activation energies of H₂'s reaction with dangling bonds and of the H's loss, with zero-point terms, HSE06 was 0.35 eV off on average (16% of their size). That missed our marks, but beat predicting no change between like cases. The others' mean misses were: HISS 0.36 eV (17%), r²SCAN 0.39 eV (18%). At the Si and Ge of a channel, its barriers counted from H₂ in the gas were on average 0.33 eV too low (21%), and its energies to free an H atom 0.48 eV too high (18%). Some of the measured barriers count from H₂ dissolved in the oxide, which could move that first error by 0.1 eV (6%) either way. Those are all in Si, SiGe, SiC or SiO₂, and no other material's, passivant's or step's energy was checked. r²SCAN's anharmonic X–H stretches were on average 2.6% from 12 measured ones, some of them on free surfaces. That failed our check, as it did no better between like cases than predicting no change. Against 10 measured levels of dangling bonds at Si and SiC under SiO₂, HSE06 was 0.58 eV off on average (28% of the gap). That failed our check, as it did no better between like cases than predicting no change. On Si its +1/0 levels were on average 0.31 eV too low (28%), and its 0/−1 levels 0.13 eV too high (12%). On SiC those of a C adatom over a second-layer C, which may not be the measured centre, were 2.01 eV too high (62%). Against 46 measured levels of main-group defects in bulk crystals, placed in the middle of such stacks' channels, HSE06 gave a value for 43, and was 0.13 eV off on average (7% of the gap). That missed our marks, but beat predicting no change between like cases. Against 24 measured levels of transition metals placed likewise, HSE06 was 0.18 eV off on average (13% of the gap). That passed our check. Against 9 measured levels in insulators, which are less surely assigned, HSE06 gave a value for 7, and was 0.54 eV off on average (8% of the insulator's calculated gap), mostly too low. That missed our marks, but beat predicting no change between like cases. Against 36 measured valence offsets at insulators, HSE06 was 0.73 eV off on average (36% of their size), mostly too low. That missed our marks, but beat predicting no change between like cases. HSE06's isotropic hyperfine couplings were a median of 22% from 9 measured ones. That missed our marks, but beat predicting no change between like cases. For GeO₂ on Ge(001), the HSE06 barrier for holes from Ge into amorphous GeO₂, as a mean over its interfaces, is 0.64 eV (16%) under the median of 3 laboratories' measurements, which span 0.9 eV. "], "members": [{"member": "at a depth of 0.4 Å (O181, which was bonded to two Ge)", "note": "In HSE06's charge +3 the passivant has left the vacancy's neighbours, and bonds only to O150. That charge's energies and levels are those of the open vacancy with the passivant beside it. In HSE06's charge +2 the passivant has left the vacancy's neighbours, and bonds only to O150. That charge's energies and levels are those of the open vacancy with the passivant beside it. In HSE06's charge 0 the passivant has left the vacancy's neighbours, and bonds only to O183. That charge's energies and levels are those of the open vacancy with the passivant beside it. In HSE06's charge −1 the passivant has left the vacancy's neighbours, and bonds only to O183. That charge's energies and levels are those of the open vacancy with the passivant beside it.", "HSE06": 0.28, "HISS": 0.58, "TASK": 0.49, "r²SCAN": 0.04}, {"member": "at a depth of 1.5 Å (O134, which was bonded to two Ge)", "note": "In HSE06's charge +1 the passivant has left the vacancy's neighbours, and bonds only to O135. That charge's energies and levels are those of the open vacancy with the passivant beside it. In HSE06's charge 0 the passivant has left the defect's own atoms, and bonds to Ge93. In HSE06's charge −1 the passivant has left the defect's own atoms, and bonds to Ge93. With the passivant: In HSE06 these atoms have left their sites in the clean stack, by up to 1.6 Å: in charge 0 and −1, Ge97 and O145. The energies and levels of such a charge include that rearrangement.", "r²SCAN": 0.4}, {"member": "at a depth of 1.9 Å (O141, which was bonded to two Ge)", "note": "In HSE06's charge +1 the passivant has left the vacancy's neighbours, and bonds only to O134. That charge's energies and levels are those of the open vacancy with the passivant beside it. In HSE06's charge 0 the passivant has left the vacancy's neighbours, and bonds only to O147. That charge's energies and levels are those of the open vacancy with the passivant beside it. In HSE06's charge −1 the passivant has left the vacancy's neighbours, and bonds only to O147. That charge's energies and levels are those of the open vacancy with the passivant beside it. With the passivant: In HSE06 these atoms have left their sites in the clean stack, by up to 1.8 Å: in charge 0 and −1, Ge126. The energies and levels of such a charge include that rearrangement. With the passivant: In HSE06's charge 0 and −1 one of the stack's own H atoms has left its bond (Ge91–H99), which makes another defect. Its energy and levels include that reaction.", "HSE06": 0.45, "HISS": 0.62, "TASK": 0.13, "r²SCAN": 0.18}, {"member": "at a depth of 4.8 Å (O186, which was bonded to two Ge)", "note": "In HSE06's charge 0 the passivant has left the vacancy's neighbours, and bonds only to O136. That charge's energies and levels are those of the open vacancy with the passivant beside it. In HSE06's charge −1 the passivant has left the vacancy's neighbours, and bonds only to O136. That charge's energies and levels are those of the open vacancy with the passivant beside it.", "HSE06": 0.66, "HISS": 0.92, "TASK": 0.65, "r²SCAN": 0.41}]}, {"quantity": "the level 0/−1 with the passivant, in eV over the valence edge of Ge", "methods_and_checks": ["Plane-wave PAW DFT, with waves that fade out about a cutoff of 510 eV and end at 561, the one k-point (¼, ¼, ¼) and 0.01 eV of Gaussian smearing. The meta-GGA r²SCAN and the screened hybrid HSE06 each relaxed all the atoms, at a fixed lattice. The learned potential PET-MAD proposed the forms. Each defect is in its lowest held charge, and a group such as OH is whole unless a note says otherwise. A layer's band edges are calculated apart, in the same functional on a k-mesh, and lined up by the potential at its inner atoms. They are the bulk material's, and lack a thin layer's confinement, though a monolayer's are those of the lone sheet. A crystal's have r²SCAN's shift from spin–orbit coupling, which nothing else has, and a glass's lie in the tails of its bands. Against 10 measured activation energies of H₂'s reaction with dangling bonds and of the H's loss, with zero-point terms, HSE06 was 0.35 eV off on average (16% of their size). That missed our marks, but beat predicting no change between like cases. The others' mean misses were: HISS 0.36 eV (17%), r²SCAN 0.39 eV (18%). At the Si and Ge of a channel, its barriers counted from H₂ in the gas were on average 0.33 eV too low (21%), and its energies to free an H atom 0.48 eV too high (18%). Some of the measured barriers count from H₂ dissolved in the oxide, which could move that first error by 0.1 eV (6%) either way. Those are all in Si, SiGe, SiC or SiO₂, and no other material's, passivant's or step's energy was checked. r²SCAN's anharmonic X–H stretches were on average 2.6% from 12 measured ones, some of them on free surfaces. That failed our check, as it did no better between like cases than predicting no change. Against 10 measured levels of dangling bonds at Si and SiC under SiO₂, HSE06 was 0.58 eV off on average (28% of the gap). That failed our check, as it did no better between like cases than predicting no change. On Si its +1/0 levels were on average 0.31 eV too low (28%), and its 0/−1 levels 0.13 eV too high (12%). On SiC those of a C adatom over a second-layer C, which may not be the measured centre, were 2.01 eV too high (62%). Against 46 measured levels of main-group defects in bulk crystals, placed in the middle of such stacks' channels, HSE06 gave a value for 43, and was 0.13 eV off on average (7% of the gap). That missed our marks, but beat predicting no change between like cases. Against 24 measured levels of transition metals placed likewise, HSE06 was 0.18 eV off on average (13% of the gap). That passed our check. Against 9 measured levels in insulators, which are less surely assigned, HSE06 gave a value for 7, and was 0.54 eV off on average (8% of the insulator's calculated gap), mostly too low. That missed our marks, but beat predicting no change between like cases. Against 36 measured valence offsets at insulators, HSE06 was 0.73 eV off on average (36% of their size), mostly too low. That missed our marks, but beat predicting no change between like cases. HSE06's isotropic hyperfine couplings were a median of 22% from 9 measured ones. That missed our marks, but beat predicting no change between like cases. For GeO₂ on Ge(001), the HSE06 barrier for holes from Ge into amorphous GeO₂, as a mean over its interfaces, is 0.64 eV (16%) under the median of 3 laboratories' measurements, which span 0.9 eV. "], "members": [{"member": "at a depth of 0.4 Å (O181, which was bonded to two Ge)", "note": "In HSE06 these two charges are never the lowest together. In HSE06's charge +3 the passivant has left the vacancy's neighbours, and bonds only to O150. That charge's energies and levels are those of the open vacancy with the passivant beside it. In HSE06's charge +2 the passivant has left the vacancy's neighbours, and bonds only to O150. That charge's energies and levels are those of the open vacancy with the passivant beside it. In HSE06's charge 0 the passivant has left the vacancy's neighbours, and bonds only to O183. That charge's energies and levels are those of the open vacancy with the passivant beside it. In HSE06's charge −1 the passivant has left the vacancy's neighbours, and bonds only to O183. That charge's energies and levels are those of the open vacancy with the passivant beside it.", "HSE06": 0.14, "HISS": 0.38, "TASK": 0.04, "r²SCAN": -0.04}, {"member": "at a depth of 1.5 Å (O134, which was bonded to two Ge)", "note": "In HSE06 these two charges are never the lowest together. In HSE06's charge +1 the passivant has left the vacancy's neighbours, and bonds only to O135. That charge's energies and levels are those of the open vacancy with the passivant beside it. In HSE06's charge 0 the passivant has left the defect's own atoms, and bonds to Ge93. In HSE06's charge −1 the passivant has left the defect's own atoms, and bonds to Ge93. With the passivant: In HSE06 these atoms have left their sites in the clean stack, by up to 1.6 Å: in charge 0 and −1, Ge97 and O145. The energies and levels of such a charge include that rearrangement.", "HSE06": 0.06, "HISS": 0.34, "TASK": -0.06, "r²SCAN": -0.15}, {"member": "at a depth of 1.9 Å (O141, which was bonded to two Ge)", "note": "In HSE06 these two charges are never the lowest together. In HSE06's charge +1 the passivant has left the vacancy's neighbours, and bonds only to O134. That charge's energies and levels are those of the open vacancy with the passivant beside it. In HSE06's charge 0 the passivant has left the vacancy's neighbours, and bonds only to O147. That charge's energies and levels are those of the open vacancy with the passivant beside it. In HSE06's charge −1 the passivant has left the vacancy's neighbours, and bonds only to O147. That charge's energies and levels are those of the open vacancy with the passivant beside it. With the passivant: In HSE06 these atoms have left their sites in the clean stack, by up to 1.8 Å: in charge 0 and −1, Ge126. The energies and levels of such a charge include that rearrangement. With the passivant: In HSE06's charge 0 and −1 one of the stack's own H atoms has left its bond (Ge91–H99), which makes another defect. Its energy and levels include that reaction.", "HSE06": 0.39, "HISS": 0.66, "TASK": 0.36, "r²SCAN": 0.14}, {"member": "at a depth of 4.8 Å (O186, which was bonded to two Ge)", "note": "In HSE06 these two charges are never the lowest together. In HSE06's charge 0 the passivant has left the vacancy's neighbours, and bonds only to O136. That charge's energies and levels are those of the open vacancy with the passivant beside it. In HSE06's charge −1 the passivant has left the vacancy's neighbours, and bonds only to O136. That charge's energies and levels are those of the open vacancy with the passivant beside it.", "HSE06": 0.65, "HISS": 0.85, "TASK": 0.53, "r²SCAN": 0.43}], "agreement": {"margin": 0.05, "HISS against HSE06": {"on_each_member's_sign": {"agree": 4, "disagree": 0}, "on_each_pair's_order": {"agree": 5, "disagree": 0, "too_close_to_tell": 1}, "mean_difference": 0.247, "mean_absolute_difference_as_percent_of_the_mean_size": 79.8, "mean_absolute_difference_in_changes_between_members_as_percent_of_their_mean_size": 13.4}, "TASK against HSE06": {"on_each_member's_sign": {"agree": 2, "disagree": 1, "too_close_to_tell": 1}, "on_each_pair's_order": {"agree": 6, "disagree": 0}, "mean_difference": -0.0925, "mean_absolute_difference_as_percent_of_the_mean_size": 29.8, "mean_absolute_difference_in_changes_between_members_as_percent_of_their_mean_size": 14.4}, "r²SCAN against HSE06": {"on_each_member's_sign": {"agree": 2, "disagree": 1, "too_close_to_tell": 1}, "on_each_pair's_order": {"agree": 6, "disagree": 0}, "mean_difference": -0.215, "mean_absolute_difference_as_percent_of_the_mean_size": 69.4, "mean_absolute_difference_in_changes_between_members_as_percent_of_their_mean_size": 10.9}}}]}